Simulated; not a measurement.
{"material": "amorphous CaHfO₃ on 4H-SiC", "family": "amorphous insulators on GaN and silicon carbide", "design": {"channel": "4H-SiC", "host": "Ca", "guest": "Hf", "share": 0.5, "nitrogen": 0}, "what": "one periodic stack of amorphous CaHfO₃ and 4H-SiC(0001), with two interfaces", "formula": "Ca19Hf19C120H24O69Si120", "method": "Quenched from the melt with the learned potential PET-MAD, and partly relaxed in r²SCAN with the channel's inner planes held. The barriers use this stack's line-up, HSE06 edges for the channel, and dielectric-dependent PBE0 edges for the vibrating glass. The channel is two mirrored halves, whose backs are capped with hydrogen and face each other across a gap.", "check_against_measurements": {"summary": "Barriers for holes were compared with 18 photoemission values from three groups, mostly of simple oxides on GaN. A change of insulator within one group's values was 0.63 eV off, against 1.03 eV for predicting no change, but among the metal oxides alone it was hardly better than predicting no change. Barriers for electrons failed the same check (1.6 eV off, no better than no change), and oxynitrides, the interface's own dipole and the other properties are unchecked.", "properties": {"barrier for holes": {"bar": "missed, with an error in a change of 0.63 eV, where 0.5 was allowed and predicting no change gives 1.03", "least_change_taken_as_resolved": "0.65 eV"}}, "failed": {"barrier for electrons": "an error in a change of 1.63 eV, against a bar of 0.50 and 1.60 for predicting no change"}}, "known_limit": "Against 12 measured cases on GaN and SiC, ten of this method's conduction edges were within about 0.8 eV, as often high as low. MgO's was about 3 eV too low, and that of an oxide of Al and Ti 1.5 eV too high. So a change in the barrier for electrons between insulators was no better than predicting none.", "caveats": ["By our own rule, a cell is partly crystallised if its cations' strongest Bragg peak is over half a perfect crystal's. Glassy ones have 0.15 to 0.4 of it, and some lie between.", "The hybrid's gaps of these glasses can miss those of real films by about 2 eV either way. Silica's is 9.9 eV against a measured 8.9 (Afanas'ev and Stesmans, 2000), and MgO's barriers on GaN are 2.3 eV for holes and 0.1 for electrons, against a measured 1.2 and 2.8 (Supardan and colleagues, 2019)."], "against_photoemission": "This very pair wasn't compared. In the check's Al₂Hf₂O₇ on 4H-SiC, the insulator's conduction edge over the channel's valence edge is 0.24 eV below one group's measured value, and the barrier for holes is 1.01 eV above one group's measured value. In the check's HfO₂ on 4H-SiC, the insulator's conduction edge over the channel's valence edge is 0.23 eV above one group's measured value, and the barrier for holes is 0.57 eV above one group's measured value. This design may miss by another amount.", "quench_ps": 13.8, "partly_crystallised": false, "strongest_bragg_peak_of_the_cations": 0.448, "barriers_ev": {"electrons": -0.221, "holes": 3.028}, "r2scan_gap_at_one_k_point_ev": 1.636, "largest_force_left_ev_angstrom": 0.046, "structure_from_learned_potential": {"lattice_angstrom": [[9.228, 5.328, 0.0], [-9.228, 5.328, 0.0], [0.0, 0.0, 47.408]], "sites_fractional": [["Si", 0.9942, 0.5036, 0.5801], ["Si", 0.1635, 0.8345, 0.5791], ["Si", 0.9955, 0.9969, 0.579], ["Si", 0.1644, 0.3332, 0.5787], ["Si", 0.3326, 0.6664, 0.5799], ["Si", 0.3354, 0.1642, 0.5771], ["Si", 0.4935, 0.4935, 0.5778], ["Si", 0.6641, 0.8338, 0.5782], ["Si", 0.4987, 0.0001, 0.5782], ["Si", 0.6667, 0.3393, 0.5765], ["Si", 0.8291, 0.6688, 0.5779], ["Si", 0.8301, 0.1679, 0.5796], ["C", 0.1644, 0.667, 0.5666], ["C", 0.3313, 0.9972, 0.5646], ["C", 0.1654, 0.1652, 0.5659], ["C", 0.3299, 0.4991, 0.565], ["C", 0.4975, 0.8336, 0.565], ["C", 0.498, 0.3319, 0.5636], ["C", 0.6612, 0.6643, 0.5651], ["C", 0.8323, 0.002, 0.5653], ["C", 0.6651, 0.1687, 0.5652], ["C", 0.8326, 0.504, 0.5643], ["C", 0.9976, 0.8332, 0.5649], ["C", 0.9977, 0.3359, 0.5664], ["Si", 0.1662, 0.6666, 0.5259], ["Si", 0.3328, 0.9991, 0.525], ["Si", 0.1662, 0.1663, 0.5254], ["Si", 0.3326, 0.5001, 0.5252], ["Si", 0.4993, 0.8333, 0.5253], ["Si", 0.4996, 0.3332, 0.5244], ["Si", 0.6655, 0.6661, 0.5252], ["Si", 0.8333, 0.0006, 0.5254], ["Si", 0.6665, 0.1667, 0.5252], ["Si", 0.8337, 0.501, 0.5248], ["Si", 0.9996, 0.8333, 0.5252], ["Si", 0.9997, 0.3341, 0.5258], ["C", 0.1667, 0.5, 0.5118], ["C", 0.3333, 0.8333, 0.5118], ["C", 0.1667, 1.0, 0.5118], ["C", 0.3333, 0.3333, 0.5118], ["C", 0.5, 0.6667, 0.5118], ["C", 0.5, 0.1667, 0.5118], ["C", 0.6667, 0.5, 0.5118], ["C", 0.8333, 0.8333, 0.5118], ["C", 0.6667, 1.0, 0.5118], ["C", 0.8333, 0.3333, 0.5118], ["C", 0.0, 0.6667, 0.5118], ["C", 0.0, 0.1667, 0.5118], ["Si", 0.1667, 0.5, 0.4718], ["Si", 0.3333, 0.8333, 0.4718], ["Si", 0.1667, 1.0, 0.4718], ["Si", 0.3333, 0.3333, 0.4718], ["Si", 0.5, 0.6667, 0.4718], ["Si", 0.5, 0.1667, 0.4718], ["Si", 0.6667, 0.5, 0.4718], ["Si", 0.8333, 0.8333, 0.4718], ["Si", 0.6667, 1.0, 0.4718], ["Si", 0.8333, 0.3333, 0.4718], ["Si", 0.0, 0.6667, 0.4718], ["Si", 0.0, 0.1667, 0.4718], ["C", 0.1667, 0.6667, 0.4585], ["C", 0.3333, 0.0, 0.4585], ["C", 0.1667, 0.1667, 0.4585], ["C", 0.3333, 0.5, 0.4585], ["C", 0.5, 0.8333, 0.4585], ["C", 0.5, 0.3333, 0.4585], ["C", 0.6667, 0.6667, 0.4585], ["C", 0.8333, 0.0, 0.4585], ["C", 0.6667, 0.1667, 0.4585], ["C", 0.8333, 0.5, 0.4585], ["C", 0.0, 0.8333, 0.4585], ["C", 0.0, 0.3333, 0.4585], ["Si", 0.1667, 0.6667, 0.4187], ["Si", 0.3333, 0.0, 0.4187], ["Si", 0.1667, 0.1667, 0.4187], ["Si", 0.3333, 0.5, 0.4187], ["Si", 0.5, 0.8333, 0.4187], ["Si", 0.5, 0.3333, 0.4187], ["Si", 0.6667, 0.6667, 0.4187], ["Si", 0.8333, 0.0, 0.4187], ["Si", 0.6667, 0.1667, 0.4187], ["Si", 0.8333, 0.5, 0.4187], ["Si", 0.0, 0.8333, 0.4187], ["Si", 0.0, 0.3333, 0.4187], ["C", 1.0, 0.5, 0.4056], ["C", 0.1667, 0.8333, 0.4056], ["C", 0.0, 0.0, 0.4056], ["C", 0.1667, 0.3333, 0.4056], ["C", 0.3333, 0.6667, 0.4056], ["C", 0.3333, 0.1667, 0.4056], ["C", 0.5, 0.5, 0.4056], ["C", 0.6667, 0.8333, 0.4056], ["C", 0.5, 1.0, 0.4056], ["C", 0.6667, 0.3333, 0.4056], ["C", 0.8333, 0.6667, 0.4056], ["C", 0.8333, 0.1667, 0.4056], ["Si", 1.0, 0.5, 0.3656], ["Si", 0.1667, 0.8333, 0.3656], ["Si", 0.0, 0.0, 0.3656], ["Si", 0.1667, 0.3333, 0.3656], ["Si", 0.3333, 0.6667, 0.3656], ["Si", 0.3333, 0.1667, 0.3656], ["Si", 0.5, 0.5, 0.3656], ["Si", 0.6667, 0.8333, 0.3656], ["Si", 0.5, 1.0, 0.3656], ["Si", 0.6667, 0.3333, 0.3656], ["Si", 0.8333, 0.6667, 0.3656], ["Si", 0.8333, 0.1667, 0.3656], ["C", 0.1667, 0.6667, 0.3523], ["C", 0.3333, 0.0, 0.3523], ["C", 0.1667, 0.1667, 0.3523], ["C", 0.3333, 0.5, 0.3523], ["C", 0.5, 0.8333, 0.3523], ["C", 0.5, 0.3333, 0.3523], ["C", 0.6667, 0.6667, 0.3523], ["C", 0.8333, 0.0, 0.3523], ["C", 0.6667, 0.1667, 0.3523], ["C", 0.8333, 0.5, 0.3523], ["C", 0.0, 0.8333, 0.3523], ["C", 0.0, 0.3333, 0.3523], ["H", 0.1667, 0.6667, 0.3297], ["H", 0.3333, 0.0, 0.3297], ["H", 0.1667, 0.1667, 0.3297], ["H", 0.3333, 0.5, 0.3297], ["H", 0.5, 0.8333, 0.3297], ["H", 0.5, 0.3333, 0.3297], ["H", 0.6667, 0.6667, 0.3297], ["H", 0.8333, 0.0, 0.3297], ["H", 0.6667, 0.1667, 0.3297], ["H", 0.8333, 0.5, 0.3297], ["H", 0.0, 0.8333, 0.3297], ["H", 0.0, 0.3333, 0.3297], ["Si", 0.0036, 0.5061, 0.9983], ["Si", 0.1655, 0.8379, 0.9983], ["Si", 0.0006, 0.0084, 0.0], ["Si", 0.1696, 0.3363, 0.9986], ["Si", 0.3325, 0.67, 0.0003], ["Si", 0.3312, 0.1681, 1.0], ["Si", 0.4989, 0.4986, 0.0004], ["Si", 0.6685, 0.8347, 0.001], ["Si", 0.5061, 0.999, 0.9995], ["Si", 0.6691, 0.3338, 0.9998], ["Si", 0.8318, 0.6658, 0.9999], ["Si", 0.8365, 0.1711, 0.9996], ["C", 0.1667, 0.6717, 0.013], ["C", 0.3366, 0.002, 0.0117], ["C", 0.1686, 0.171, 0.0137], ["C", 0.3343, 0.5021, 0.0129], ["C", 0.5015, 0.8336, 0.0138], ["C", 0.5011, 0.3334, 0.0129], ["C", 0.6657, 0.666, 0.0132], ["C", 0.8324, 0.0033, 0.0137], ["C", 0.6689, 0.1685, 0.013], ["C", 0.8343, 0.5007, 0.0129], ["C", 0.9983, 0.836, 0.0124], ["C", 0.0031, 0.3374, 0.012], ["Si", 0.1663, 0.6676, 0.0527], ["Si", 0.3338, 1.0, 0.0524], ["Si", 0.167, 0.1676, 0.0531], ["Si", 0.3332, 0.5001, 0.0529], ["Si", 0.5001, 0.8335, 0.0533], ["Si", 0.5001, 0.3332, 0.053], ["Si", 0.6664, 0.6665, 0.0532], ["Si", 0.8332, 0.0008, 0.0532], ["Si", 0.6671, 0.167, 0.053], ["Si", 0.8338, 0.5001, 0.0528], ["Si", 0.9998, 0.8336, 0.0525], ["Si", 0.0008, 0.3341, 0.0524], ["C", 0.1667, 0.5, 0.0663], ["C", 0.3333, 0.8333, 0.0663], ["C", 0.1667, 1.0, 0.0663], ["C", 0.3333, 0.3333, 0.0663], ["C", 0.5, 0.6667, 0.0663], ["C", 0.5, 0.1667, 0.0663], ["C", 0.6667, 0.5, 0.0663], ["C", 0.8333, 0.8333, 0.0663], ["C", 0.6667, 1.0, 0.0663], ["C", 0.8333, 0.3333, 0.0663], ["C", 0.0, 0.6667, 0.0663], ["C", 0.0, 0.1667, 0.0663], ["Si", 0.1667, 0.5, 0.1062], ["Si", 0.3333, 0.8333, 0.1062], ["Si", 0.1667, 1.0, 0.1062], ["Si", 0.3333, 0.3333, 0.1062], ["Si", 0.5, 0.6667, 0.1062], ["Si", 0.5, 0.1667, 0.1062], ["Si", 0.6667, 0.5, 0.1062], ["Si", 0.8333, 0.8333, 0.1062], ["Si", 0.6667, 1.0, 0.1062], ["Si", 0.8333, 0.3333, 0.1062], ["Si", 0.0, 0.6667, 0.1062], ["Si", 0.0, 0.1667, 0.1062], ["C", 0.1667, 0.6667, 0.1195], ["C", 0.3333, 0.0, 0.1195], ["C", 0.1667, 0.1667, 0.1195], ["C", 0.3333, 0.5, 0.1195], ["C", 0.5, 0.8333, 0.1195], ["C", 0.5, 0.3333, 0.1195], ["C", 0.6667, 0.6667, 0.1195], ["C", 0.8333, 0.0, 0.1195], ["C", 0.6667, 0.1667, 0.1195], ["C", 0.8333, 0.5, 0.1195], ["C", 0.0, 0.8333, 0.1195], ["C", 0.0, 0.3333, 0.1195], ["Si", 0.1667, 0.6667, 0.1593], ["Si", 0.3333, 0.0, 0.1593], ["Si", 0.1667, 0.1667, 0.1593], ["Si", 0.3333, 0.5, 0.1593], ["Si", 0.5, 0.8333, 0.1593], ["Si", 0.5, 0.3333, 0.1593], ["Si", 0.6667, 0.6667, 0.1593], ["Si", 0.8333, 0.0, 0.1593], ["Si", 0.6667, 0.1667, 0.1593], ["Si", 0.8333, 0.5, 0.1593], ["Si", 0.0, 0.8333, 0.1593], ["Si", 0.0, 0.3333, 0.1593], ["C", 1.0, 0.5, 0.1725], ["C", 0.1667, 0.8333, 0.1725], ["C", 0.0, 0.0, 0.1725], ["C", 0.1667, 0.3333, 0.1725], ["C", 0.3333, 0.6667, 0.1725], ["C", 0.3333, 0.1667, 0.1725], ["C", 0.5, 0.5, 0.1725], ["C", 0.6667, 0.8333, 0.1725], ["C", 0.5, 1.0, 0.1725], ["C", 0.6667, 0.3333, 0.1725], ["C", 0.8333, 0.6667, 0.1725], ["C", 0.8333, 0.1667, 0.1725], ["Si", 1.0, 0.5, 0.2124], ["Si", 0.1667, 0.8333, 0.2124], ["Si", 0.0, 0.0, 0.2124], ["Si", 0.1667, 0.3333, 0.2124], ["Si", 0.3333, 0.6667, 0.2124], ["Si", 0.3333, 0.1667, 0.2124], ["Si", 0.5, 0.5, 0.2124], ["Si", 0.6667, 0.8333, 0.2124], ["Si", 0.5, 1.0, 0.2124], ["Si", 0.6667, 0.3333, 0.2124], ["Si", 0.8333, 0.6667, 0.2124], ["Si", 0.8333, 0.1667, 0.2124], ["C", 0.1667, 0.6667, 0.2257], ["C", 0.3333, 0.0, 0.2257], ["C", 0.1667, 0.1667, 0.2257], ["C", 0.3333, 0.5, 0.2257], ["C", 0.5, 0.8333, 0.2257], ["C", 0.5, 0.3333, 0.2257], ["C", 0.6667, 0.6667, 0.2257], ["C", 0.8333, 0.0, 0.2257], ["C", 0.6667, 0.1667, 0.2257], ["C", 0.8333, 0.5, 0.2257], ["C", 0.0, 0.8333, 0.2257], ["C", 0.0, 0.3333, 0.2257], ["H", 0.1667, 0.6667, 0.2483], ["H", 0.3333, 0.0, 0.2483], ["H", 0.1667, 0.1667, 0.2483], ["H", 0.3333, 0.5, 0.2483], ["H", 0.5, 0.8333, 0.2483], ["H", 0.5, 0.3333, 0.2483], ["H", 0.6667, 0.6667, 0.2483], ["H", 0.8333, 0.0, 0.2483], ["H", 0.6667, 0.1667, 0.2483], ["H", 0.8333, 0.5, 0.2483], ["H", 0.0, 0.8333, 0.2483], ["H", 0.0, 0.3333, 0.2483], ["O", 0.9991, 0.0284, 0.9667], ["O", 0.8556, 0.2368, 0.7448], ["Ca", 0.5184, 0.4014, 0.6986], ["O", 0.9176, 0.1718, 0.6777], ["O", 0.456, 0.2551, 0.6615], ["O", 0.185, 0.1532, 0.9025], ["Hf", 0.068, 0.1405, 0.698], ["O", 0.3508, 0.9435, 0.9016], ["Hf", 0.7054, 0.0007, 0.9399], ["O", 0.1426, 0.1276, 0.6568], ["O", 0.7395, 0.8184, 0.7389], ["O", 0.2302, 0.9344, 0.6696], ["O", 0.2803, 0.2007, 0.7075], ["Hf", 0.065, 0.9013, 0.6455], ["O", 0.9871, 0.6918, 0.662], ["O", 0.7158, 0.6621, 0.8525], ["O", 0.4991, 0.0102, 0.6131], ["Hf", 0.5682, 0.187, 0.6388], ["O", 0.9848, 0.0064, 0.8419], ["O", 0.6108, 0.1769, 0.791], ["O", 0.3322, 0.6758, 0.9662], ["O", 0.9895, 0.0764, 0.7369], ["O", 0.6704, 0.3346, 0.9644], ["Hf", 0.7348, 0.7606, 0.6961], ["Ca", 0.1097, 0.7274, 0.7048], ["O", 0.0994, 0.4046, 0.7902], ["O", 0.9346, 0.909, 0.682], ["O", 0.7909, 0.0348, 0.7969], ["O", 0.8487, 0.0069, 0.9114], ["O", 0.1297, 0.3616, 0.7128], ["Hf", 0.1828, 0.4531, 0.8812], ["O", 0.9732, 0.5329, 0.7418], ["Hf", 0.9944, 0.0625, 0.8822], ["Ca", 0.8895, 0.3601, 0.9308], ["Hf", 0.824, 0.6644, 0.8852], ["O", 0.5308, 0.9965, 0.9652], ["O", 0.0012, 0.8579, 0.8906], ["Hf", 0.5379, 0.9859, 0.8842], ["O", 0.3547, 0.167, 0.6117], ["Ca", 0.9998, 0.2054, 0.8187], ["Hf", 0.3706, 0.0792, 0.6974], ["O", 0.5596, 0.2274, 0.7233], ["O", 0.3088, 0.5814, 0.8519], ["O", 0.8064, 0.5003, 0.9088], ["Hf", 0.3095, 0.5386, 0.7006], ["O", 0.7622, 0.3348, 0.6602], ["Hf", 0.3113, 0.2948, 0.6375], ["Hf", 0.6638, 0.4856, 0.939], ["Hf", 0.5655, 0.0156, 0.8169], ["O", 0.9877, 0.9801, 0.6135], ["Hf", 0.2946, 0.2961, 0.935], ["O", 0.9729, 0.5062, 0.6148], ["O", 0.5153, 0.6002, 0.7168], ["O", 0.0822, 0.526, 0.9024], ["Ca", 0.7315, 0.1853, 0.6975], ["O", 0.1664, 0.3278, 0.6137], ["O", 0.8146, 0.6531, 0.9651], ["O", 0.3412, 0.6682, 0.614], ["O", 0.4987, 0.4877, 0.9649], ["Ca", 0.8113, 0.9949, 0.6425], ["O", 0.3947, 0.8695, 0.7986], ["O", 0.4864, 0.328, 0.9199], ["O", 0.3565, 0.4526, 0.6675], ["O", 0.8316, 0.1719, 0.9645], ["O", 0.5409, 0.6965, 0.7902], ["Ca", 0.3062, 0.6248, 0.8054], ["O", 0.6335, 0.8263, 0.6739], ["Ca", 0.4317, 0.019, 0.7598], ["O", 0.1854, 0.3409, 0.964], ["O", 0.8252, 0.1708, 0.614], ["Ca", 0.7315, 0.3442, 0.7581], ["Ca", 0.5326, 0.6779, 0.8737], ["O", 0.6166, 0.9106, 0.8502], ["Hf", 0.0672, 0.4223, 0.7493], ["O", 0.4745, 0.0621, 0.8497], ["Ca", 0.9936, 0.3432, 0.6417], ["Ca", 0.485, 0.6587, 0.94], ["Hf", 0.822, 0.5353, 0.6422], ["Ca", 0.4602, 0.1152, 0.938], ["O", 0.7002, 0.5845, 0.6732], ["O", 0.8255, 0.6698, 0.6126], ["O", 0.3318, 0.4736, 0.9089], ["Hf", 0.5218, 0.7295, 0.7509], ["O", 0.4739, 0.4669, 0.6121], ["O", 0.5261, 0.0535, 0.6725], ["O", 0.0076, 0.5155, 0.9642], ["O", 0.1631, 0.8467, 0.6138], ["O", 0.1588, 0.8471, 0.9638], ["Ca", 0.9738, 0.8602, 0.9415], ["Ca", 0.5208, 0.6545, 0.6388], ["O", 0.6713, 0.8364, 0.9659], ["O", 0.2956, 0.6017, 0.7447], ["Ca", 0.7545, 0.8318, 0.8205], ["O", 0.5866, 0.941, 0.7461], ["O", 0.5445, 0.838, 0.9095], ["Hf", 0.8058, 0.0324, 0.7546], ["O", 0.6708, 0.3574, 0.6112], ["O", 0.0308, 0.2589, 0.8666], ["O", 0.2549, 0.6626, 0.6823], ["O", 0.6643, 0.8342, 0.612], ["Ca", 0.1886, 0.6975, 0.9366], ["O", 0.6657, 0.1336, 0.912], ["Ca", 0.3332, 0.8259, 0.6441], ["O", 0.2794, 0.9276, 0.7257], ["O", 0.3258, 0.1751, 0.9652], ["O", 0.6804, 0.6571, 0.9118], ["Ca", 0.2545, 0.012, 0.8703]]}, "structure_after_r2scan": {"lattice_angstrom": [[9.228, 5.328, 0.0], [-9.228, 5.328, 0.0], [0.0, 0.0, 47.408]], "sites_fractional": [["Si", 0.9984, 0.5027, 0.5793], ["Si", 0.1668, 0.8333, 0.5779], ["Si", 0.9988, 0.9963, 0.5788], ["Si", 0.1694, 0.3309, 0.5789], ["Si", 0.3346, 0.6641, 0.579], ["Si", 0.3336, 0.1617, 0.5757], ["Si", 0.4972, 0.4938, 0.5773], ["Si", 0.6655, 0.8335, 0.5784], ["Si", 0.4994, 0.9998, 0.5775], ["Si", 0.6681, 0.3386, 0.5766], ["Si", 0.8321, 0.6679, 0.5779], ["Si", 0.8292, 0.1665, 0.5799], ["C", 0.167, 0.6658, 0.5659], ["C", 0.3329, 0.9963, 0.5638], ["C", 0.1652, 0.1637, 0.5649], ["C", 0.3325, 0.4978, 0.5648], ["C", 0.4993, 0.833, 0.565], ["C", 0.4997, 0.3311, 0.5636], ["C", 0.6643, 0.665, 0.5653], ["C", 0.8338, 0.0017, 0.566], ["C", 0.6665, 0.1685, 0.5651], ["C", 0.8347, 0.5028, 0.5644], ["C", 0.9996, 0.8324, 0.5648], ["C", 0.0, 0.3334, 0.5672], ["Si", 0.1667, 0.6663, 0.5255], ["Si", 0.3331, 0.9988, 0.5245], ["Si", 0.1658, 0.166, 0.5251], ["Si", 0.333, 0.4996, 0.5251], ["Si", 0.4996, 0.8331, 0.5252], ["Si", 0.5001, 0.3331, 0.5244], ["Si", 0.666, 0.6662, 0.5252], ["Si", 0.8336, 0.0007, 0.5256], ["Si", 0.6668, 0.1668, 0.5251], ["Si", 0.8339, 0.5008, 0.5248], ["Si", 0.9999, 0.8331, 0.525], ["Si", 0.0, 0.3332, 0.5259], ["C", 0.1667, 0.5, 0.5118], ["C", 0.3333, 0.8333, 0.5118], ["C", 0.1667, 1.0, 0.5118], ["C", 0.3333, 0.3333, 0.5118], ["C", 0.5, 0.6667, 0.5118], ["C", 0.5, 0.1667, 0.5118], ["C", 0.6667, 0.5, 0.5118], ["C", 0.8333, 0.8333, 0.5118], ["C", 0.6667, 1.0, 0.5118], ["C", 0.8333, 0.3333, 0.5118], ["C", 0.0, 0.6667, 0.5118], ["C", 0.0, 0.1667, 0.5118], ["Si", 0.1667, 0.5, 0.4718], ["Si", 0.3333, 0.8333, 0.4718], ["Si", 0.1667, 1.0, 0.4718], ["Si", 0.3333, 0.3333, 0.4718], ["Si", 0.5, 0.6667, 0.4718], ["Si", 0.5, 0.1667, 0.4718], ["Si", 0.6667, 0.5, 0.4718], ["Si", 0.8333, 0.8333, 0.4718], ["Si", 0.6667, 1.0, 0.4718], ["Si", 0.8333, 0.3333, 0.4718], ["Si", 0.0, 0.6667, 0.4718], ["Si", 0.0, 0.1667, 0.4718], ["C", 0.1667, 0.6667, 0.4585], ["C", 0.3333, 0.0, 0.4585], ["C", 0.1667, 0.1667, 0.4585], ["C", 0.3333, 0.5, 0.4585], ["C", 0.5, 0.8333, 0.4585], ["C", 0.5, 0.3333, 0.4585], ["C", 0.6667, 0.6667, 0.4585], ["C", 0.8333, 0.0, 0.4585], ["C", 0.6667, 0.1667, 0.4585], ["C", 0.8333, 0.5, 0.4585], ["C", 0.0, 0.8333, 0.4585], ["C", 0.0, 0.3333, 0.4585], ["Si", 0.1667, 0.6667, 0.4187], ["Si", 0.3333, 0.0, 0.4187], ["Si", 0.1667, 0.1667, 0.4187], ["Si", 0.3333, 0.5, 0.4187], ["Si", 0.5, 0.8333, 0.4187], ["Si", 0.5, 0.3333, 0.4187], ["Si", 0.6667, 0.6667, 0.4187], ["Si", 0.8333, 0.0, 0.4187], ["Si", 0.6667, 0.1667, 0.4187], ["Si", 0.8333, 0.5, 0.4187], ["Si", 0.0, 0.8333, 0.4187], ["Si", 0.0, 0.3333, 0.4187], ["C", 1.0, 0.5, 0.4056], ["C", 0.1667, 0.8333, 0.4056], ["C", 0.0, 0.0, 0.4056], ["C", 0.1667, 0.3333, 0.4056], ["C", 0.3333, 0.6667, 0.4056], ["C", 0.3333, 0.1667, 0.4056], ["C", 0.5, 0.5, 0.4056], ["C", 0.6667, 0.8333, 0.4056], ["C", 0.5, 1.0, 0.4056], ["C", 0.6667, 0.3333, 0.4056], ["C", 0.8333, 0.6667, 0.4056], ["C", 0.8333, 0.1667, 0.4056], ["Si", 1.0, 0.5, 0.3656], ["Si", 0.1667, 0.8333, 0.3656], ["Si", 0.0, 0.0, 0.3656], ["Si", 0.1667, 0.3333, 0.3656], ["Si", 0.3333, 0.6667, 0.3656], ["Si", 0.3333, 0.1667, 0.3656], ["Si", 0.5, 0.5, 0.3656], ["Si", 0.6667, 0.8333, 0.3656], ["Si", 0.5, 1.0, 0.3656], ["Si", 0.6667, 0.3333, 0.3656], ["Si", 0.8333, 0.6667, 0.3656], ["Si", 0.8333, 0.1667, 0.3656], ["C", 0.1667, 0.6667, 0.3523], ["C", 0.3333, 0.0, 0.3523], ["C", 0.1667, 0.1667, 0.3523], ["C", 0.3333, 0.5, 0.3523], ["C", 0.5, 0.8333, 0.3523], ["C", 0.5, 0.3333, 0.3523], ["C", 0.6667, 0.6667, 0.3523], ["C", 0.8333, 0.0, 0.3523], ["C", 0.6667, 0.1667, 0.3523], ["C", 0.8333, 0.5, 0.3523], ["C", 0.0, 0.8333, 0.3523], ["C", 0.0, 0.3333, 0.3523], ["H", 0.1667, 0.6667, 0.3297], ["H", 0.3333, 0.0, 0.3297], ["H", 0.1667, 0.1667, 0.3297], ["H", 0.3333, 0.5, 0.3297], ["H", 0.5, 0.8333, 0.3297], ["H", 0.5, 0.3333, 0.3297], ["H", 0.6667, 0.6667, 0.3297], ["H", 0.8333, 0.0, 0.3297], ["H", 0.6667, 0.1667, 0.3297], ["H", 0.8333, 0.5, 0.3297], ["H", 0.0, 0.8333, 0.3297], ["H", 0.0, 0.3333, 0.3297], ["Si", 0.0023, 0.5039, 0.9985], ["Si", 0.1658, 0.8362, 0.9986], ["Si", 0.9991, 0.0066, 0.9999], ["Si", 0.1681, 0.3345, 0.999], ["Si", 0.332, 0.6679, 0.0003], ["Si", 0.3299, 0.1663, 0.0007], ["Si", 0.4975, 0.4966, 0.0007], ["Si", 0.6671, 0.8323, 0.0013], ["Si", 0.5053, 0.9971, 0.0002], ["Si", 0.6678, 0.3314, 0.0004], ["Si", 0.83, 0.6629, 0.0001], ["Si", 0.8355, 0.1694, 0.0002], ["C", 0.1662, 0.6696, 0.0129], ["C", 0.3361, 0.0006, 0.0119], ["C", 0.1668, 0.1689, 0.0138], ["C", 0.3332, 0.5004, 0.013], ["C", 0.5004, 0.8314, 0.014], ["C", 0.5002, 0.3317, 0.0132], ["C", 0.6648, 0.6643, 0.0132], ["C", 0.8314, 0.0014, 0.0137], ["C", 0.668, 0.1668, 0.0133], ["C", 0.8336, 0.4989, 0.013], ["C", 0.9976, 0.8342, 0.0121], ["C", 0.002, 0.3358, 0.0121], ["Si", 0.1662, 0.6672, 0.0527], ["Si", 0.3338, 0.9997, 0.0526], ["Si", 0.1665, 0.1672, 0.0532], ["Si", 0.3331, 0.4998, 0.053], ["Si", 0.4999, 0.833, 0.0534], ["Si", 0.5, 0.333, 0.0532], ["Si", 0.6661, 0.6661, 0.0532], ["Si", 0.8329, 0.0004, 0.0533], ["Si", 0.6669, 0.1667, 0.0532], ["Si", 0.8337, 0.4998, 0.0529], ["Si", 0.9995, 0.8332, 0.0525], ["Si", 0.0006, 0.3338, 0.0526], ["C", 0.1667, 0.5, 0.0663], ["C", 0.3333, 0.8333, 0.0663], ["C", 0.1667, 1.0, 0.0663], ["C", 0.3333, 0.3333, 0.0663], ["C", 0.5, 0.6667, 0.0663], ["C", 0.5, 0.1667, 0.0663], ["C", 0.6667, 0.5, 0.0663], ["C", 0.8333, 0.8333, 0.0663], ["C", 0.6667, 1.0, 0.0663], ["C", 0.8333, 0.3333, 0.0663], ["C", 0.0, 0.6667, 0.0663], ["C", 0.0, 0.1667, 0.0663], ["Si", 0.1667, 0.5, 0.1062], ["Si", 0.3333, 0.8333, 0.1062], ["Si", 0.1667, 1.0, 0.1062], ["Si", 0.3333, 0.3333, 0.1062], ["Si", 0.5, 0.6667, 0.1062], ["Si", 0.5, 0.1667, 0.1062], ["Si", 0.6667, 0.5, 0.1062], ["Si", 0.8333, 0.8333, 0.1062], ["Si", 0.6667, 1.0, 0.1062], ["Si", 0.8333, 0.3333, 0.1062], ["Si", 0.0, 0.6667, 0.1062], ["Si", 0.0, 0.1667, 0.1062], ["C", 0.1667, 0.6667, 0.1195], ["C", 0.3333, 0.0, 0.1195], ["C", 0.1667, 0.1667, 0.1195], ["C", 0.3333, 0.5, 0.1195], ["C", 0.5, 0.8333, 0.1195], ["C", 0.5, 0.3333, 0.1195], ["C", 0.6667, 0.6667, 0.1195], ["C", 0.8333, 0.0, 0.1195], ["C", 0.6667, 0.1667, 0.1195], ["C", 0.8333, 0.5, 0.1195], ["C", 0.0, 0.8333, 0.1195], ["C", 0.0, 0.3333, 0.1195], ["Si", 0.1667, 0.6667, 0.1593], ["Si", 0.3333, 0.0, 0.1593], ["Si", 0.1667, 0.1667, 0.1593], ["Si", 0.3333, 0.5, 0.1593], ["Si", 0.5, 0.8333, 0.1593], ["Si", 0.5, 0.3333, 0.1593], ["Si", 0.6667, 0.6667, 0.1593], ["Si", 0.8333, 0.0, 0.1593], ["Si", 0.6667, 0.1667, 0.1593], ["Si", 0.8333, 0.5, 0.1593], ["Si", 0.0, 0.8333, 0.1593], ["Si", 0.0, 0.3333, 0.1593], ["C", 1.0, 0.5, 0.1725], ["C", 0.1667, 0.8333, 0.1725], ["C", 0.0, 0.0, 0.1725], ["C", 0.1667, 0.3333, 0.1725], ["C", 0.3333, 0.6667, 0.1725], ["C", 0.3333, 0.1667, 0.1725], ["C", 0.5, 0.5, 0.1725], ["C", 0.6667, 0.8333, 0.1725], ["C", 0.5, 1.0, 0.1725], ["C", 0.6667, 0.3333, 0.1725], ["C", 0.8333, 0.6667, 0.1725], ["C", 0.8333, 0.1667, 0.1725], ["Si", 1.0, 0.5, 0.2124], ["Si", 0.1667, 0.8333, 0.2124], ["Si", 0.0, 0.0, 0.2124], ["Si", 0.1667, 0.3333, 0.2124], ["Si", 0.3333, 0.6667, 0.2124], ["Si", 0.3333, 0.1667, 0.2124], ["Si", 0.5, 0.5, 0.2124], ["Si", 0.6667, 0.8333, 0.2124], ["Si", 0.5, 1.0, 0.2124], ["Si", 0.6667, 0.3333, 0.2124], ["Si", 0.8333, 0.6667, 0.2124], ["Si", 0.8333, 0.1667, 0.2124], ["C", 0.1667, 0.6667, 0.2257], ["C", 0.3333, 0.0, 0.2257], ["C", 0.1667, 0.1667, 0.2257], ["C", 0.3333, 0.5, 0.2257], ["C", 0.5, 0.8333, 0.2257], ["C", 0.5, 0.3333, 0.2257], ["C", 0.6667, 0.6667, 0.2257], ["C", 0.8333, 0.0, 0.2257], ["C", 0.6667, 0.1667, 0.2257], ["C", 0.8333, 0.5, 0.2257], ["C", 0.0, 0.8333, 0.2257], ["C", 0.0, 0.3333, 0.2257], ["H", 0.1667, 0.6667, 0.2483], ["H", 0.3333, 0.0, 0.2483], ["H", 0.1667, 0.1667, 0.2483], ["H", 0.3333, 0.5, 0.2483], ["H", 0.5, 0.8333, 0.2483], ["H", 0.5, 0.3333, 0.2483], ["H", 0.6667, 0.6667, 0.2483], ["H", 0.8333, 0.0, 0.2483], ["H", 0.6667, 0.1667, 0.2483], ["H", 0.8333, 0.5, 0.2483], ["H", 0.0, 0.8333, 0.2483], ["H", 0.0, 0.3333, 0.2483], ["O", 0.9951, 0.0246, 0.9664], ["O", 0.8834, 0.2286, 0.745], ["Ca", 0.5421, 0.3945, 0.6971], ["O", 0.9459, 0.1739, 0.6769], ["O", 0.488, 0.248, 0.6587], ["O", 0.1806, 0.1391, 0.9053], ["Hf", 0.0981, 0.1414, 0.6964], ["O", 0.3418, 0.9287, 0.9039], ["Hf", 0.7035, 0.9989, 0.9413], ["O", 0.1667, 0.1274, 0.6562], ["O", 0.7683, 0.806, 0.7389], ["O", 0.2542, 0.9359, 0.6683], ["O", 0.3107, 0.195, 0.7059], ["Hf", 0.0866, 0.9078, 0.6442], ["O", 0.0118, 0.6963, 0.6605], ["O", 0.7188, 0.6565, 0.8529], ["O", 0.5028, 0.0107, 0.6124], ["Hf", 0.6189, 0.1847, 0.638], ["O", 0.0051, 0.0007, 0.8453], ["O", 0.6257, 0.1634, 0.7926], ["O", 0.3333, 0.6729, 0.9663], ["O", 0.0221, 0.0664, 0.7348], ["O", 0.6674, 0.3285, 0.965], ["Hf", 0.7608, 0.7542, 0.6956], ["Ca", 0.1359, 0.7287, 0.7025], ["O", 0.126, 0.3981, 0.79], ["O", 0.9566, 0.9081, 0.681], ["O", 0.8629, 0.026, 0.7938], ["O", 0.8414, 0.0072, 0.9112], ["O", 0.158, 0.3581, 0.713], ["Hf", 0.185, 0.4553, 0.881], ["O", 0.9953, 0.5227, 0.7418], ["Hf", 0.9956, 0.0617, 0.8842], ["Ca", 0.8889, 0.3567, 0.9314], ["Hf", 0.8201, 0.653, 0.8863], ["O", 0.5299, 0.9934, 0.9657], ["O", 0.9931, 0.8446, 0.8933], ["Hf", 0.528, 0.9766, 0.886], ["O", 0.3385, 0.1549, 0.6098], ["Ca", 0.0354, 0.2, 0.8187], ["Hf", 0.4033, 0.0759, 0.6949], ["O", 0.5901, 0.2226, 0.7236], ["O", 0.315, 0.58, 0.8515], ["O", 0.7994, 0.4875, 0.9093], ["Hf", 0.3359, 0.5375, 0.7008], ["O", 0.8022, 0.3436, 0.6604], ["Hf", 0.3374, 0.2936, 0.6367], ["Hf", 0.6594, 0.4771, 0.9398], ["Hf", 0.5421, 0.0057, 0.8201], ["O", 0.9943, 0.9806, 0.6136], ["Hf", 0.2913, 0.2914, 0.9362], ["O", 0.9845, 0.5055, 0.6141], ["O", 0.5408, 0.5924, 0.717], ["O", 0.0818, 0.5278, 0.9013], ["Ca", 0.7692, 0.1955, 0.698], ["O", 0.1805, 0.3234, 0.6138], ["O", 0.8113, 0.6475, 0.9653], ["O", 0.3431, 0.6609, 0.6132], ["O", 0.4956, 0.4834, 0.9651], ["Ca", 0.8229, 0.9905, 0.6426], ["O", 0.3916, 0.858, 0.7981], ["O", 0.4818, 0.3204, 0.9208], ["O", 0.3819, 0.4487, 0.6685], ["O", 0.831, 0.1697, 0.9648], ["O", 0.562, 0.6896, 0.7911], ["Ca", 0.324, 0.6179, 0.8039], ["O", 0.6557, 0.8173, 0.6741], ["Ca", 0.461, 0.0068, 0.7575], ["O", 0.1809, 0.3383, 0.9643], ["O", 0.8147, 0.1695, 0.6153], ["Ca", 0.7546, 0.3326, 0.7589], ["Ca", 0.5356, 0.674, 0.8738], ["O", 0.6183, 0.9161, 0.8494], ["Hf", 0.0918, 0.4154, 0.7492], ["O", 0.4461, 0.044, 0.8517], ["Ca", 0.0154, 0.3465, 0.6406], ["Ca", 0.4848, 0.654, 0.9401], ["Hf", 0.8433, 0.5383, 0.6413], ["Ca", 0.4504, 0.1058, 0.9392], ["O", 0.7267, 0.5797, 0.6738], ["O", 0.8325, 0.6685, 0.6127], ["O", 0.3272, 0.4679, 0.909], ["Hf", 0.5516, 0.721, 0.7511], ["O", 0.4847, 0.4694, 0.6118], ["O", 0.5658, 0.0542, 0.6724], ["O", 0.0062, 0.5128, 0.9643], ["O", 0.1714, 0.8429, 0.6126], ["O", 0.163, 0.8462, 0.9641], ["Ca", 0.9759, 0.8543, 0.9429], ["Ca", 0.5237, 0.6537, 0.6386], ["O", 0.6689, 0.8319, 0.966], ["O", 0.3237, 0.5981, 0.7453], ["Ca", 0.7658, 0.8307, 0.821], ["O", 0.6174, 0.931, 0.747], ["O", 0.5389, 0.8279, 0.9087], ["Hf", 0.8424, 0.0222, 0.7534], ["O", 0.6768, 0.3561, 0.6115], ["O", 0.0405, 0.2568, 0.8673], ["O", 0.2811, 0.6585, 0.6811], ["O", 0.6658, 0.8356, 0.6124], ["Ca", 0.1889, 0.6941, 0.937], ["O", 0.6549, 0.1255, 0.9129], ["Ca", 0.3402, 0.8215, 0.6415], ["O", 0.3143, 0.9221, 0.7231], ["O", 0.3221, 0.1715, 0.9659], ["O", 0.6763, 0.6493, 0.912], ["Ca", 0.2285, 0.9838, 0.8728]]}, "definitions": "The barrier for holes is the channel's valence edge less the insulator's, and that for electrons is the insulator's conduction edge less the channel's. By our own rule, the glass's valence edge passes over one filled level for every 20 anions, which in oxides usually puts it 0.2 to 0.7 eV under the highest, and with nitrogen can put it further. Its conduction edge passes over up to as many empty levels that are spread over fewer than ten atoms.", "run_times": ["r²SCAN and HSE06 on the channel's crystal (8 atoms): 8 s on 16 vCPUs (Intel Xeon).", "melt, quench and vibrations of the glass with PET-MAD, 6 runs (105 atoms): 2,150 to 2,675 s each on 4 vCPUs (AMD EPYC).", "r²SCAN relaxation of the glass in the DFT code, 6 runs (105 atoms): 153 to 1,442 s each on 16 vCPUs (AMD EPYC, Intel Xeon).", "levels of the glass in the DFT code, once with HSE06 and twice with dielectric-dependent PBE0, 6 runs (105 atoms): 426 to 1,017 s each on 16 vCPUs (AMD EPYC, Intel Xeon).", "melt and quench of the insulator on the channel with PET-MAD, 10 runs (275 atoms): 620 to 1,022 s each on 16 vCPUs (AMD EPYC, Intel Xeon).", "r²SCAN relaxation of the stack in the DFT code, 10 runs (371 atoms): 249 to 514 s each on 16 vCPUs (AMD EPYC, Intel Xeon)."]}